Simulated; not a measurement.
{"formula": "CsHgTe2", "space_group": "Cccm", "property": "plasma frequency and Fermi velocity", "method": {"name": "r²SCAN+rVV10", "program": "The DFT code and BoltzTraP2 26.3.1", "known_error": "In our tests on 28 metals, its plasma frequencies missed the measured ones by 13% in the median and were mostly too high, most of all in the magnets Fe and FeSn, at 1.7 and 2.6 times the measured."}, "notes": ["BoltzTraP2 interpolated the bands from 280 irreducible k-points. The sums over the Fermi surface are at 300 K, without spin–orbit coupling. The plasma frequency is Drude's, unscreened. All electrons are taken to have one mean free path λ, which isn't calculated. Correlations that make electrons heavier are left out."], "caution": "The crystal's structure or ground state is in some doubt; see the notes after the results.", "structure": {"cell": {"a": 7.481, "b": 11.797, "c": 7.507}, "sites": [["Cs", "4e", 0.25, 0.25, 0], ["Hg", "4a", 0, 0, 0.25], ["Te", "8l", 0.221, 0.8822, 0]], "relaxed_in": "r²SCAN+rVV10", "starting_structure": "a calculated one from the Alexandria database"}, "values": {"plasma_frequency_eV": 1.97, "rms_fermi_velocity_1e5_m_per_s": 4.67, "resistivity_times_mean_free_path_1e-16_ohm_m2": 60.8, "lowest_plasma_frequency_eV": 1.31, "highest_plasma_frequency_eV": 2.55, "resistivity_times_mean_free_path_along_best_axis_1e-16_ohm_m2": 40.7, "resistivity_times_mean_free_path_along_worst_axis_1e-16_ohm_m2": 119}, "ground_state": {"method": "r²SCAN+rVV10", "program": "dft", "energy_above_hull_meV_per_atom": 110, "magnetic_order": "none"}, "notes_on_the_results": {"notes": ["The plasma frequency is 2.55 eV along b, 1.86 along a and 1.31 along c, with a root mean square of 1.97. On their own k-mesh, these sums have 0.28 states per eV and atom at the Fermi level.", "The resistivity times λ is 40.7 × 10⁻¹⁶ Ω m² along b, 61.2 along a and 119 along c, with a harmonic mean of 60.8.", "The remaining notes are on the crystal's structure and ground state.", "The crystal's relaxation moved far from the starting structure."]}, "run_times": {"this_property": ["r²SCAN+rVV10 single point with band energies, 5 runs (8 atoms, 128 k-points): from 5 s (bands at 48 k-points) to 34 s (bands at 320 k-points) on 16 vCPUs, summing to 1.7 min.", "BoltzTraP2, band interpolation and Boltzmann transport, 3 runs (8 atoms, 2 bands): from 2 s (48 irreducible k-points) to 3 s (280 irreducible k-points) on 4 vCPUs (Intel Xeon), summing to 7 s.", "Together these used 27 vCPU-minutes."]}}